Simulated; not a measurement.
{"formula": "La3BiO4Se3", "space_group": "Amm2", "property": "band gap", "method": {"name": "HSE06, without phonons or spin–orbit coupling, but for the values that name the coupling", "program": "dft", "known_error": "In our tests on 56 compounds of Tl, Pb or Bi, HSE06 without spin–orbit coupling missed the measured gap by 0.5 eV on average, and was usually too wide."}, "notes": ["The change that spin–orbit coupling makes to the gap is from HSE06 made self-consistent with it.", "In our tests on 16 gaps under 4 eV, HSE06 with the coupling was 0.2 eV narrower than measured on average, and it can be 1 eV narrower in an ionic crystal.", "Coordinates of k are in the reciprocal axes of the conventional cell."], "values": {"band_gap_eV": 2.27, "gap_type": "direct", "valence_top_at": "zone-boundary point k = (0.5, 0, 0)", "conduction_bottom_at": "zone-boundary point k = (0.5, 0, 0)", "least_direct_gap_eV": 2.27, "band_gap_with_spin_orbit_eV": 1.95, "gap_type_with_spin_orbit": "indirect", "least_direct_gap_with_spin_orbit_eV": 2.09}, "structure": {"cell": {"a": 8.495, "b": 4.069, "c": 13.265}, "sites": [["La", "2a", 0, 0, 0], ["La", "4c", 0.2378, 0, 0.3121], ["Bi", "2b", 0.5, 0, 0.9776], ["O", "2a", 0, 0, 0.4127], ["O", "2b", 0.5, 0, 0.3862], ["O", "4c", 0.2494, 0, 0.9084], ["Se", "2a", 0, 0, 0.6892], ["Se", "4c", 0.3534, 0, 0.6407]], "relaxed_in": "r²SCAN", "starting_structure": "a calculated one, made by putting other elements into a structure from the Materials Project or the Crystallography Open Database and relaxing it with the learned potential PET-OMat"}, "ground_state": {"method": "r²SCAN", "program": "dft", "energy_above_hull_meV_per_atom": 25, "band_gap_eV": 1.73, "band_gap_with_spin_orbit_eV": 1.54, "magnetic_order": "none"}, "run_times": {"this_property": ["HSE06 single point with band energies, 2 runs (11 atoms): 23 s (24 k-points, bands at 3 k-points) and 25 s (48 k-points, bands at 1 k-point) on 16 vCPUs (AMD EPYC).", "HSE06+SOC single point with band energies (11 atoms, 24 k-points, bands at 3 k-points): 4.0 min on 16 vCPUs (AMD EPYC).", "Together these used 77 vCPU-minutes."]}}